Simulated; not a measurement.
{"formula": "PbTe", "space_group": "Cmcm", "property": "relaxed structure and formation energy", "method": {"name": "r²SCAN+rVV10", "program": "dft", "known_error": "On layered crystals in our tests, it missed measured formation enthalpies by 0.08 eV per atom and volumes by 1.9% on average. Its competing phases and elements may have used any of our builds. Put on one zero, their energies agreed within 0.13 meV per atom in nine of ten, but about one magnetic run in fifty ended in another state."}, "notes": ["A learned potential took the relaxation's first steps, and DFT finished it. No distortion of lower symmetry was looked for, except any that an order of spins or orbitals brings, so the crystal may be unstable against one.", "The values with spin–orbit coupling rest on a further run, with no atom moved. All the others leave it out. In our tests on four compounds of Pb, formation energies lay 0.12 eV per atom below measured enthalpies on average without the coupling, and 0.03 below with it.", "The hull is built from a list of measured and predicted phases of these elements, in the same method. Most of those were relaxed by a learned potential and then loosely by DFT, which in a few left the potential's cell as it was.", "Without spin–orbit coupling, which lowers free atoms of Tl, Pb, Bi and Po, the cohesive energy is too high.", "The formation energy is relative to fcc Pb and trigonal Te.", "Its two gaps alone don't show whether spin–orbit coupling has inverted the bands.", "Without spin–orbit coupling, the gap in r²SCAN+rVV10 of a compound of Pb, Bi or Po can be far wider than the real one, as it is in PbTe and Bi₂Te₃.", "With spin–orbit coupling a gap in r²SCAN+rVV10 is usually too narrow, unless the bands are inverted, so it needn't be nearer the real one than the gap without."], "values": {"formation_energy_eV_per_atom": -0.441, "energy_above_hull_meV_per_atom": 49, "cohesive_energy_eV_per_atom": 3.24, "band_gap_eV": 0.85, "gap_is_direct": false, "least_direct_gap_eV": 1.22, "density_g_per_cm3": 8.23, "volume_Å3_per_atom": 33.79, "magnetic_order": "none", "formation_energy_with_spin_orbit_eV_per_atom": -0.358, "band_gap_with_spin_orbit_eV": 0.18, "least_direct_gap_with_spin_orbit_eV": 0.52, "dimensions_of_bonding": 2, "is_polar": false, "nearest_neighbours_Å": {"Pb–Te": 3.01}, "neighbours": {"Pb": "5 Te (1 at 3.01 and 4 at 3.26 Å) [PbTe₅ square pyramid]", "Te": "5 Pb (1 at 3.01 and 4 at 3.26 Å)"}, "lowest_mixture_of_other_formulas": [{"formula": "PbTe2", "space_group": "I4/mcm", "share_of_atoms": 0.75, "formation_energy_eV_per_atom": -0.276, "structure_is_by_analogy": true}, {"formula": "Pb", "share_of_atoms": 0.25}], "energy_above_that_mixture_meV_per_atom": -234}, "measured": ["Measured on PbTe (rock salt, Fm-3m): band gap 0.31 eV (300 K).", "Measured on PbTe (phase not stated): band gap 0.3 eV (thermal gap from high-temperature conductivity, approximate, intrinsic conductivity slope).", "Measured on PbTe (NaCl type, Fm-3m): band gap 0.29 eV (at L).", "Measured on PbTe (Fm-3m): cohesive energy 465 kJ/mol (heats of formation).", "Measured on PbTe (halite type, Fm-3m): density 8.27 g/cm³ (X-ray density).", "Measured on PbTe (altaite, Fm-3m): density 8.16 g/cm³ (293 K).", "Measured on PbTe (altaite, Fm-3m): density 8.2 g/cm³.", "Measured on PbTe (Fm-3m): formation enthalpy -70.7 kJ/mol (298 K).", "Measured on PbTe (NaCl type, Fm-3m): formation enthalpy -16.5 kcal/mol (298 K).", "Measured on PbTe (Fm-3m): formation enthalpy -70.6 kJ/mol, or -0.366 eV per atom (at 298 K).", "Measured on PbTe (rocksalt, Fm-3m): smallest direct gap 0.32 eV (300 K).", "Measured on TePb (Fm-3m): volume 33.73 Å³/atom (diffraction).", "Measured on TePb (Fm-3m): volume 33.36 Å³/atom (120 K, diffraction).", "Measured on TePb (Fm-3m): volume 29.18 Å³/atom (diffraction)."], "structure": {"cell": {"a": 4.529, "b": 12.696, "c": 4.702}, "sites": [["Pb", "4c", 0, 0.1312, 0.25], ["Te", "4c", 0, 0.3682, 0.25]], "relaxed_in": "r²SCAN+rVV10", "before_relaxation": {"source": "a calculated one from the Alexandria database", "space_group": "Cmcm", "cell": {"a": 4.563, "b": 13.01, "c": 4.747}, "sites": [["Pb", "4c", 0, 0.1374, 0.25], ["Te", "4c", 0, 0.3715, 0.25]]}}, "notes_on_the_results": {"notes": ["Through its 5 Te, Pb shares edges with 8 Pb, and corners with 4 Pb (Pb–Te–Pb 180°).", "The strongest bonds, judged by their lengths, form layers, and the shortest contact between those is Pb–Te at 4.03 Å.", "The crystal lies 49 meV per atom above another structure of this formula, a measured one (COD 9011358) in space group Fm-3m. That structure has a formation energy of −0.489 eV per atom and 34.2 Å³ per atom, and is listed with 2 atoms in its primitive cell. On its own mesh of k-points, that structure's gap is 1.0 eV in r²SCAN+rVV10.", "No moments survive from a start with parallel spins.", "The band gap is indirect, from a point near k = (0, 0.56, 0.4) to a point near k = (0.26, 1, 0). The least direct gap lies at a point near k = (0.29, 1, 0.17). Here k is in the reciprocal axes of the conventional cell."]}, "run_times": {"relaxation_and_ground_state": ["The learned potential PET-MAD, first guess at the structure, which DFT may not use (4 atoms): 12 s on 4 vCPUs (AMD EPYC).", "r²SCAN+rVV10 single point, 2 runs (4 atoms): 6 s (120 k-points) and 8 s (75 k-points, spin-polarised) on 4 vCPUs (AMD EPYC).", "r²SCAN+rVV10 relaxation, 2 runs (4 atoms): 17 s (270 k-points, 6 steps) and 18 s (144 k-points, 9 steps) on 4 vCPUs (AMD EPYC).", "r²SCAN+rVV10 single point with band energies, 4 runs (4 atoms, 200 k-points): from 7 s (bands at 15 k-points) to 12 s (bands at 170 k-points) on 4 vCPUs (AMD EPYC), summing to 38 s.", "r²SCAN+rVV10+SOC single point with band energies (4 atoms, 120 k-points, bands at 14 k-points): 10 s on 4 vCPUs (AMD EPYC).", "r²SCAN+rVV10+SOC single point with band energies (4 atoms, 120 k-points, with a search for the band edges over many further k-points): 6 s on 16 vCPUs (AMD EPYC).", "Together these used 8.9 vCPU-minutes."]}}